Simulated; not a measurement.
{"formula": "CuInO2", "space_group": "R-3m", "property": "Raman spectrum", "method": {"name": "harmonic modes at Γ, from force constants, Born charges and Raman tensors by perturbation theory in r²SCAN, with Placzek's formula for a powder's areas at 532 nm and 300 K, off resonance", "program": "The DFT code, with our own scripts for the modes, their symmetries and their areas", "known_error": "In our tests on 40 insulators, half of 110 measured Raman lines were met within 1.4%, and nine in ten within 7%; the line of largest area was the one that is measured strongest in 8 of 10 crystals (whose spectra we took from memory), and no efficiency was set against a measured one."}, "notes": ["Strongest means of largest area. Widths aren't calculated, and a narrow line may stand taller.", "Only a few kinds of bond are examined in naming a mode's motion, so it may also stretch others.", "The remaining notes are on the crystal's structure and ground state.", "r²SCAN binds monovalent Cu in oxides too weakly against divalent Cu and the metal, by about 0.1 eV for each Cu atom in our test against measurement. So it makes Cu₂O unstable against CuO and Cu, though the real one is stable.", "r²SCAN puts Cu's and Ag's filled d levels too high, so such a compound's gap is typically 0.8 to 1.5 eV too narrow, and can close."], "caution": "Some of these results are doubtful; see the notes after them.", "structure": {"cell": {"a": 3.307, "c": 17.318}, "sites": [["Cu", "3a", 0, 0, 0], ["In", "3b", 0, 0, 0.5], ["O", "6c", 0, 0, 0.1056]], "relaxed_in": "r²SCAN", "starting_structure": "a measured one from the Crystallography Open Database"}, "values": {"lines_allowed_by_symmetry": 2, "strongest_line_cm-1": 671, "strongest_line_percent_of_area": 84, "strongest_line_efficiency_1e-9_per_cm_per_sr": 88, "total_efficiency_1e-9_per_cm_per_sr": 100, "lines": [{"frequency_cm-1": 346, "symmetry": "Eg", "area_percent_of_strongest": 19, "kinetic_energy_and_motion": "O 100%; turns CuO₂ groups"}, {"frequency_cm-1": 671, "symmetry": "A1g", "area_percent_of_strongest": 100, "kinetic_energy_and_motion": "O 100%; stretches Cu–O symmetrically"}], "optical_modes_by_where_symmetry_allows_them": {"Raman": "A1g + Eg", "infrared": "2A2u + 2Eu"}, "mean_electronic_permittivity": 4.99}, "measured": ["The measured highest Raman-active phonon that isn't an LO mode is 678 cm⁻¹, by Raman scattering (quoted by Garg and Rao, Crystals, 2018).", "A measured frequency includes anharmonicity, which a harmonic one leaves out, and a mode that the measurement doesn't see can lie higher."], "ground_state": {"method": "r²SCAN", "program": "dft", "energy_above_hull_meV_per_atom": 21, "magnetic_order": "none"}, "notes_on_the_results": {"notes": ["In the vibration at 671 cm⁻¹, with the largest move of an atom taken as 0.1 Å, the first-order changes of length include +0.10 Å for Cu–O (1.83 Å long) and −0.05 Å for In–O (2.18 Å long).", "With a least direct gap of only 1.18 eV in r²SCAN, the Raman strengths are rough, and in our test a gap of 1.2 eV gave ZnO the wrong strongest line. They grow fast as a gap narrows, so any error in the gap shows in them, and a laser of 2.33 eV that is near the real gap, or above it, gives other strengths, by resonance.", "A separate calculation of its harmonic spectrum, by frozen waves, found no imaginary mode at its own wavevectors."]}, "run_times": {"this_property": ["r²SCAN DFPT Γ-point phonons, permittivity and Born charges with their ground state (4 atoms, 500 k-points, further k-points of its own for the field's response): 23 s on 16 vCPUs (AMD EPYC).", "r²SCAN DFPT Raman tensors and χ⁽²⁾ with their ground state (4 atoms, 7×7×7 k-mesh, 10×10×10 k-mesh for the density and further k-points of its own for the field's response): 57 s on 16 vCPUs (AMD EPYC).", "Together these used 21 vCPU-minutes."]}}